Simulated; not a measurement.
{"material": "amorphous Ta₂O₅", "defect": "Ga in place of Ta", "method": "These results are calculated by density functional theory, in the hybrid HSE06 unless a key names another functional. The film is modelled by 6 periodic cells, with no surface, which were chosen from 8 for a low energy and a wide gap. First the learned potential PET-MAD-S 1.6 quenched them from the melt at about 70 K/ps, with springs to keep hot anions from pairing. r²SCAN then aged each by keeping whichever of over 100 local disturbances lowered it, and r²SCAN+rVV10 relaxed it to zero stress. Plain r²SCAN then relaxed its atoms once more. Each site is a random Ta atom of a cell. The film only relaxes about the defect, and isn't melted or annealed with it, so an impurity that was there during growth may be bonded otherwise. Our plane-wave PAW DFT code relaxed each charge at fixed volume and spin, first in r²SCAN (500 eV) from distorted starts and from the neighbouring charges' structures, and then in HSE06 (450 eV) from the best of those, at Γ. Spin–orbit coupling and zero-point motion are left out. Charged cells have Kumagai and Oba's correction, and vertical levels that of Gake et al., both in our own code, with the film's dielectric constants from perturbation theory in r²SCAN, at Γ in one to three of its cells.", "known_error": "In our tests, mostly on vacancies, H and main-group guests in oxides and nitrides, a site's thermodynamic level in HSE06 moved by 0.05 eV in VASP at the same structures (root mean square), by 0.2 in a cell four times as large, and by 0.2 with 60% more starts, which moved a mean of six sites by 0.1. Most hardly moved, and a few by 1 eV or more. Those starts moved HSE06's vertical levels by 0.4 eV, and formation energies in both HSE06 and r²SCAN by 0.2, apart from two sites in Si₃N₄. Where we compared them, HSE06's gaps of such cells lay from about 1.5 eV under measured ones (SiO₂ and AlN) to about 1 over (Nb₂O₅), so whether a level near an edge is in a real film's gap isn't settled.", "check_against_measurements": "In HSE06, eleven vertical levels in amorphous oxides were 0.9 eV from measured absorption, photoemission and detrapping energies (root mean square), which misses our bar of 0.6, though an absorption also has the attraction that these leave out. The error in a change was 1.2 eV, against 2.1 for predicting none. HSE06's thermodynamic levels in two silicate glasses failed against redox potentials in melts: under 80% of pairs were in order, and changes were worse than predicting none. A melt compensates each charge and these cells don't, and the errors follow the defect's charge, by about 1 eV for each unit.", "warnings": [], "definitions": "A level is the Fermi level at which two relaxed charges are equal in energy, whatever barrier lies between them. A vertical level keeps the atoms of its first charge, and has no attraction between electron and hole. Each method's edges are its own highest filled and lowest empty levels of the same cell with nothing added. They can be tail states, and they and the film's own traps can lie on the miscoordinated atoms that a fast quench leaves. U is the level at which a charge gains an electron less that at which it loses one. It is given only at sites where every carrier is on or beside the defect, and the spin on the Ga changes in both steps with no bond between anions made or broken, so its mean needn't be the difference of the mean levels. A carrier counts as spread if under about half of it lies in a sphere of 15 atoms' volume. So small a cell can't hold a shallow, hydrogen-like state. A state with no unpaired electron is spin-restricted. Each method has its own state of each charge, which is the lowest that it found, except that one with a spread carrier has to be 0.7 eV lower to count, and one with a carrier trapped elsewhere 0.5 eV. Charges that weren't tried can be lower, as the film itself can trap further carriers. A bond is any contact within 0.45 Å of the covalent radii's sum that no third atom bridges at over 80°. Formation energies have the Fermi level at the method's own valence edge, and exchange atoms with α-Ga and bcc Ta. They leave out what the glass itself gained, where undoing the defect shows a gain. If the Ga held all the change, its formal valence would be the charge plus 5.", "charges_tried": ["0", "−1", "−2", "−3", "−4"], "sites": 6, "levels": [{"charges": "0/−1", "above_valence_edge_in_hse06_ev": {"mean": 2.11, "standard_deviation": 0.27, "sites": 6}, "below_conduction_edge_in_hse06_ev": {"mean": 2.77, "standard_deviation": 0.25, "sites": 6}, "above_valence_edge_by_site_in_hse06_ev": [2.28, 2.21, 1.6, 2.11, 2.36, 2.11], "above_valence_edge_where_all_carriers_are_on_or_beside_the_defect_in_hse06_ev": {"mean": 2.01, "standard_deviation": 0.27, "sites": 4}, "above_valence_edge_in_r2scan_ev": {"mean": 1.19, "standard_deviation": 0.28, "sites": 6}, "notes_on_hse06": ["At 4 of the 6 sites the spin changes on the atoms beside the Ga, and hardly on the Ga itself.", "At 2 of the 6 sites a carrier lies mainly on the film's atoms beyond the defect's first neighbours at charge 0, in a trap that the film has anyway or that the defect made."]}, {"charges": "−1/−2", "above_valence_edge_in_hse06_ev": {"mean": 1.16, "standard_deviation": 0.2, "sites": 6}, "below_conduction_edge_in_hse06_ev": {"mean": 3.72, "standard_deviation": 0.14, "sites": 6}, "above_valence_edge_by_site_in_hse06_ev": [0.96, 1.05, 0.95, 1.43, 1.28, 1.3], "above_valence_edge_in_r2scan_ev": {"mean": 0.43, "standard_deviation": 0.18, "sites": 6}, "notes_on_hse06": ["At all 6 sites the spin changes on the atoms beside the Ga, and hardly on the Ga itself."]}, {"charges": "−2/−3", "above_valence_edge_in_hse06_ev": {"mean": 4.72, "standard_deviation": 0.12, "sites": 6}, "below_conduction_edge_in_hse06_ev": {"mean": 0.17, "standard_deviation": 0.06, "sites": 6}, "above_valence_edge_by_site_in_hse06_ev": [4.75, 4.6, 4.67, 4.94, 4.66, 4.67], "above_valence_edge_in_r2scan_ev": {"mean": 3.9, "standard_deviation": 0.1, "sites": 6}, "notes_on_hse06": ["At all 6 sites a carrier lies mainly on the film's atoms beyond the defect's first neighbours at charge −3, in a trap that the film has anyway or that the defect made."]}, {"charges": "−3/−4", "above_valence_edge_in_hse06_ev": {"mean": 4.69, "standard_deviation": 0.49, "sites": 6}, "below_conduction_edge_in_hse06_ev": {"mean": 0.2, "standard_deviation": 0.46, "sites": 6}, "above_valence_edge_by_site_in_hse06_ev": [4.64, 3.76, 4.85, 5.12, 4.74, 5.02], "above_valence_edge_in_r2scan_ev": {"mean": 3.84, "standard_deviation": 0.67, "sites": 5}, "notes_on_hse06": ["At 3 of the 6 sites a carrier lies mainly on the film's atoms beyond the defect's first neighbours at charge −3 and −4, in a trap that the film has anyway or that the defect made.", "At 3 of the 6 sites a carrier lies mainly on the film's atoms beyond the defect's first neighbours at charge −3, in a trap that the film has anyway or that the defect made.", "At 3 of the 6 sites it lies above the conduction edge, so charge −4 is at best metastable."]}, {"charges": "0/−2", "above_valence_edge_in_hse06_ev": {"mean": 1.64, "standard_deviation": 0.19, "sites": 6}, "below_conduction_edge_in_hse06_ev": {"mean": 3.25, "standard_deviation": 0.15, "sites": 6}, "above_valence_edge_by_site_in_hse06_ev": [1.62, 1.63, 1.28, 1.77, 1.82, 1.71], "above_valence_edge_where_all_carriers_are_on_or_beside_the_defect_in_hse06_ev": {"mean": 1.6, "standard_deviation": 0.22, "sites": 4}, "above_valence_edge_in_r2scan_ev": {"mean": 0.81, "standard_deviation": 0.18, "sites": 6}, "notes_on_hse06": ["At 2 of the 6 sites a carrier lies mainly on the film's atoms beyond the defect's first neighbours at charge 0, in a trap that the film has anyway or that the defect made."]}, {"charges": "−2/−4", "above_valence_edge_in_hse06_ev": {"mean": 4.7, "standard_deviation": 0.28, "sites": 6}, "below_conduction_edge_in_hse06_ev": {"mean": 0.18, "standard_deviation": 0.25, "sites": 6}, "above_valence_edge_by_site_in_hse06_ev": [4.7, 4.18, 4.76, 5.03, 4.7, 4.84], "above_valence_edge_where_all_carriers_are_on_or_beside_the_defect_in_hse06_ev": {"mean": 4.59, "standard_deviation": 0.36, "sites": 3}, "above_valence_edge_in_r2scan_ev": {"mean": 3.87, "standard_deviation": 0.3, "sites": 5}, "notes_on_hse06": ["At 3 of the 6 sites a carrier lies mainly on the film's atoms beyond the defect's first neighbours at charge −4, in a trap that the film has anyway or that the defect made."]}], "vertical_levels": [{"from_charge": "−1", "to_charge": "−2", "above_valence_edge_in_hse06_ev": {"mean": 3.03, "standard_deviation": 0.24, "sites": 6}, "below_conduction_edge_in_hse06_ev": {"mean": 1.86, "standard_deviation": 0.17, "sites": 6}, "above_valence_edge_by_site_in_hse06_ev": [3.14, 2.8, 2.72, 3.35, 3.03, 3.14]}, {"from_charge": "−4", "to_charge": "−3", "above_valence_edge_in_hse06_ev": {"mean": 2.17, "standard_deviation": 0.15, "sites": 3}, "below_conduction_edge_in_hse06_ev": {"mean": 2.67, "standard_deviation": 0.14, "sites": 3}, "above_valence_edge_by_site_in_hse06_ev": [null, 2.01, 2.18, null, null, 2.31], "notes_on_hse06": ["At 3 of the 6 sites there is no value, as a carrier lay away from the defect, the orbital nearest the gap wasn't the defect's, the changed state wasn't found on it, or a calculation failed. The mean leaves such sites out."]}], "states_in_hse06": [{"charge": "0", "sites_by_where_its_carriers_lie": {"on or beside the defect": 4, "some trapped elsewhere in the film": 2}, "sites_where_it_is_the_lowest_of_the_charges_tried_somewhere_in_the_gap": 6, "sites_by_unpaired_electrons": {"0": 6}, "sites_with_a_new_bond_between_anions": {"O–O": 6}, "the_guests_spin_and_bonds_are_of": "the 4 of these sites with no carrier elsewhere", "bonds_of_the_added_Ga": {"O": {"mean_number": 4.2, "mean_length_angstrom": 1.85}}, "formation_energy_in_r2scan_ev": {"mean": 6.85, "standard_deviation": 0.2, "sites": 6}}, {"charge": "−1", "sites_by_where_its_carriers_lie": {"on or beside the defect": 6}, "sites_where_it_is_the_lowest_of_the_charges_tried_somewhere_in_the_gap": 0, "sites_by_unpaired_electrons": {"1": 6}, "sites_by_element_with_most_spin": {"O": 6}, "spin_on_the_added_Ga_where_the_state_has_unpaired_electrons": {"mean": 0.0, "standard_deviation": 0.0, "sites": 6}, "bonds_of_the_added_Ga": {"O": {"mean_number": 4.3, "mean_length_angstrom": 1.88}}, "formation_energy_in_r2scan_ev": {"mean": 8.04, "standard_deviation": 0.31, "sites": 6}}, {"charge": "−2", "sites_where_it_is_the_lowest_of_the_charges_tried_somewhere_in_the_gap": 6, "sites_by_unpaired_electrons": {"0": 6}, "bonds_of_the_added_Ga": {"O": {"mean_number": 4.2, "mean_length_angstrom": 1.86}}, "formation_energy_in_r2scan_ev": {"mean": 8.47, "standard_deviation": 0.38, "sites": 6}}, {"charge": "−3", "sites_by_where_its_carriers_lie": {"some trapped elsewhere in the film": 6}, "sites_where_it_is_the_lowest_of_the_charges_tried_somewhere_in_the_gap": 4, "sites_by_unpaired_electrons": {"1": 6}, "sites_by_element_with_most_spin": {"Ta": 6}, "spin_on_the_added_Ga_where_the_state_has_unpaired_electrons": {"mean": 0.0, "standard_deviation": 0.01, "sites": 6}, "bonds_of_the_added_Ga": {"O": {"mean_number": 4.2, "mean_length_angstrom": 1.86}}, "formation_energy_in_r2scan_ev": {"mean": 12.37, "standard_deviation": 0.41, "sites": 6}}, {"charge": "−4", "sites_by_where_its_carriers_lie": {"some trapped elsewhere in the film": 3, "on or beside the defect": 3}, "sites_where_it_is_the_lowest_of_the_charges_tried_somewhere_in_the_gap": 3, "sites_by_unpaired_electrons": {"0": 5, "2": 1}, "sites_by_element_with_most_spin": {"Ta": 1}, "the_guests_spin_and_bonds_are_of": "the 3 of these sites with no carrier elsewhere", "bonds_of_the_added_Ga": {"O": {"mean_number": 3.0, "mean_length_angstrom": 1.95}, "Ta": {"mean_number": 1.0, "mean_length_angstrom": 2.73}}, "formation_energy_in_r2scan_ev": {"mean": 16.14, "standard_deviation": 0.67, "sites": 5}}], "film": {"cells": 6, "atoms_in_a_cell": {"O": 75, "Ta": 30}, "atoms_of_all_its_cells_by_number_of_bonds_in_r2scan": {"O": {"2": 305, "3": 144, "4": 1}, "Ta": {"4": 2, "5": 50, "6": 109, "7": 18, "8": 1}}, "density_in_r2scan_rvv10_g_per_cm3": 7.66, "static_dielectric_constant_in_r2scan": 22.49, "electronic_dielectric_constant_in_r2scan": 4.44, "gap_in_hse06_ev": 4.88, "gap_in_r2scan_ev": 3.78, "cells_found_to_trap_one_hole_stably_with_nothing_added_in_hse06": "6 of 6", "level_of_that_hole_above_valence_edge_in_hse06_ev": {"mean": 1.01, "standard_deviation": 0.08, "sites": 6}, "cells_found_to_trap_one_electron_stably_with_nothing_added_in_hse06": "6 of 6", "level_of_that_electron_above_valence_edge_in_hse06_ev": {"mean": 4.6, "standard_deviation": 0.14, "sites": 6}}, "run_times": ["a batch of r²SCAN relaxations in our DFT code, 162 runs (105 atoms): 13 to 1,085 s each on 16 vCPUs (AMD EPYC).", "a batch of HSE06 relaxations in our DFT code, 60 runs (105 atoms): 47 to 1,069 s each on 16 vCPUs (AMD EPYC).", "a batch of HSE06 single points in our DFT code, 6 runs (105 atoms): 47 to 169 s each on 16 vCPUs (AMD EPYC)."]}